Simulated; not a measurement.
{"formula": "Cs2NaFeCl6", "space_group": "Fm-3m", "property": "band gap and magnetic moments under pressure", "method": {"name": "r²SCAN+U+rVV10 (U = 2.5 eV on Fe), from cells of slightly less and more volume with the shape and atoms relaxed, at 0 K", "program": "dft", "known_error": "In our tests of r²SCAN on nine mostly stiff crystals without moments, the gap's dE/d ln V was on average 1.0 eV from the measured one and its dE/dP 7 meV per GPa, though a soft crystal's error per GPa can be many times that, and those tests say nothing of a magnet's slopes."}, "notes": ["The remaining notes are on the crystal's structure and ground state.", "In our tests on five chlorides and bromides, the gap in r²SCAN with a U was up to 1.5 eV too narrow.", "r²SCAN+U+rVV10 can choose the wrong magnetic order, or give one to a crystal that really has none."], "caution": "Some of these results are doubtful; see the notes after them.", "structure": {"cell": {"a": 10.265}, "sites": [["Cs", "8c", 0.25, 0.25, 0.25], ["Na", "4a", 0, 0, 0], ["Fe", "4b", 0.5, 0.5, 0.5], ["Cl", "24e", 0.2664, 0, 0]], "relaxed_in": "r²SCAN+U+rVV10 (U = 2.5 eV on Fe)", "starting_structure": "a measured one from the Crystallography Open Database"}, "values": {"gap_slope_with_pressure_meV_per_GPa": 2.5, "gap_slope_with_log_volume_eV": -0.07, "least_direct_gap_slope_with_log_volume_eV": -0.07, "log_moment_slope_with_log_volume": 0.02, "hydrostatic_bulk_modulus_GPa": 27.0}, "ground_state": {"method": "r²SCAN+U+rVV10", "program": "dft", "energy_above_hull_meV_per_atom": 0, "band_gap_eV": 2.33, "magnetic_order": "antiferromagnetic"}, "notes_on_the_results": {"notes": ["With 2% less and more volume (steps of 0.02 in ln V), and the shape and atoms relaxed, in the same magnetic order, the pressure changes by +0.57 and −0.51 GPa, which is a bulk modulus of 27.0 GPa.", "The r²SCAN+U+rVV10 gap changes by +1 meV when squeezed and by −1 meV when stretched, so dE/d ln V is −0.07 eV and dE/dP is 2.5 meV per GPa.", "The gap stays direct, so the least direct gap has nearly the same slope.", "The integral of the spin density's size, which is 0.50 μB per atom, changes by −0.03% when squeezed and by +0.03% when stretched, so d ln m/d ln V is 0.02.", "A slope of under 1 eV in the volume is within the method's error, so even its sign is unsure."]}, "run_times": {"this_property": ["r²SCAN+U+rVV10 relaxation in a fixed cell, 5 runs (20 atoms, 72 k-points, spin-polarised): from 19 s (1 step) to 27 s (2 steps) on 16 vCPUs (AMD EPYC), summing to 1.9 min.", "r²SCAN+U+rVV10 single point with band energies, 3 runs (20 atoms, 72 k-points, bands at 21 k-points, spin-polarised): 14 to 27 s each on 16 vCPUs (AMD EPYC), summing to 65 s.", "Together these used 48 vCPU-minutes."]}}